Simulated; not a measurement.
{"formula": "AgScS2", "space_group": "R-3m", "property": "effective masses", "method": {"name": "r²SCAN without spin–orbit coupling or phonons, as the bare bands' conductivity masses, averaged over each edge's carriers at 300 K", "program": "The DFT code and BoltzTraP2 26.3.1", "known_error": "In our tests against HSE06 with spin–orbit coupling, r²SCAN's mean masses were 8% off for the electrons of 12 semiconductors and 13% off for the holes of nine, which were mostly too light."}, "notes": ["A carrier's mass is the harmonic mean over directions.", "The distance to the next band is the least at one k-point, among the states within 0.1 eV of the edge.", "Spin–orbit coupling splits a degenerate valence top, and can make the holes' density-of-states mass lighter.", "Coordinates of k are in the reciprocal axes of the conventional cell.", "The remaining notes are on the crystal's structure and ground state.", "r²SCAN puts Cu's and Ag's filled d levels too high, so such a compound's gap is typically 0.6 to 1.1 eV too narrow, and can close."], "caution": "The crystal's structure or ground state is in some doubt; see the notes after the results.", "structure": {"cell": {"a": 3.769, "c": 18.953}, "sites": [["Ag", "3a", 0, 0, 0], ["Sc", "3b", 0, 0, 0.5], ["S", "6c", 0, 0, 0.2416]], "relaxed_in": "r²SCAN", "starting_structure": "a calculated one from the Alexandria database"}, "values": {"electron_mass_mₑ": 1.5, "electron_masses_by_direction_mₑ": {"in the ab plane": 1.1, "along c": 5.7}, "electron_density_of_states_mass_mₑ": 4.1, "effective_density_of_conduction_states_at_300_K_per_cm3": 2.1e+20, "conduction_bottom_at": "zone-boundary point k = (0, 0.5, 1)", "distance_to_the_next_conduction_band_eV": 1.24, "hole_mass_mₑ": 0.56, "hole_masses_by_direction_mₑ": {"in the ab plane": 0.57, "along c": 0.55}, "hole_density_of_states_mass_mₑ": 1.6, "effective_density_of_valence_states_at_300_K_per_cm3": 5.1e+19, "valence_top_at": "zone-boundary point k = (0, 0, 1.5)", "distance_to_the_next_valence_band_eV": 0.0}, "ground_state": {"method": "r²SCAN", "program": "dft", "energy_above_hull_meV_per_atom": 29, "magnetic_order": "none"}, "notes_on_the_results": {"notes": ["Two bands meet at the valence top, to within 5 meV.", "The remaining notes are on the crystal's structure and ground state.", "The crystal's relaxation began in space group C2/m with 4 atoms in the primitive cell, and ended within 0.03 Å of the higher symmetry of space group R-3m.", "The crystal lies 29 meV per atom above another structure of this formula, one from Alexandria in space group C2."]}, "run_times": {"this_property": ["r²SCAN single point with band energies, 5 runs (4 atoms, 108 k-points): from 11 s (bands at 204 k-points) to 15 s (bands at 320 k-points) on 4 vCPUs (Intel Xeon), summing to 69 s.", "BoltzTraP2, band interpolation and Boltzmann transport (4 atoms, 4 bands, 741 irreducible k-points): 16 s on 4 vCPUs (Intel Xeon).", "Together these used 5.7 vCPU-minutes."]}}